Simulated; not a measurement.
{"formula": "Zr3Co2Cu3", "space_group": "P-62m", "property": "magnetic moments under pressure", "method": {"name": "r²SCAN, from cells of slightly less and more volume with the shape and atoms relaxed, at 0 K", "program": "dft", "known_error": "In our tests of r²SCAN on three strongly magnetic metals, the net moment's fall with pressure was within 12% of the measured one in two of them, but three times too small in YFe₂, and in 29 crystals whose d ln m/d ln V was 1 or more, another meta-GGA found no magnetic order in half, and typically differed by a factor of two in the rest."}, "notes": ["The remaining notes are on the crystal's structure and ground state.", "r²SCAN puts the magnetic metals Cr, Fe and Co too low in energy beside many of their compounds, so one that has been made can seem unstable, most of all where that element is among its competing phases.", "r²SCAN can give a metal moments that are too large, or that the real one lacks, and can choose the wrong order."], "caution": "The crystal's structure or ground state is in some doubt; see the notes after the results.", "structure": {"cell": {"a": 6.682, "c": 3.243}, "sites": [["Zr", "3f", 0.408, 0, 0], ["Co", "2d", "1/3", "2/3", 0.5], ["Cu", "3g", 0.7749, 0, 0.5]], "relaxed_in": "r²SCAN", "starting_structure": "a calculated one from the Alexandria database"}, "values": {"log_moment_slope_with_log_volume": 4.67, "hydrostatic_bulk_modulus_GPa": 130}, "ground_state": {"method": "r²SCAN", "program": "dft", "energy_above_hull_meV_per_atom": 116, "magnetic_order": "antiferromagnetic", "kind_of_order_is_decided_in_this_method": false}, "notes_on_the_results": {"notes": ["With 2% less and more volume (steps of 0.02 in ln V), and the shape and atoms relaxed, in the same magnetic order, the pressure changes by +2.71 and −2.49 GPa, which is a bulk modulus of 130 GPa. Each 1% of volume changes a by 0.34% and c by 0.31%.", "The integral of the spin density's size, which is 0.26 μB per atom, changes by −9.68% when squeezed and by +9.02% when stretched, so d ln m/d ln V is 4.67.", "The remaining notes are on the crystal's structure and ground state.", "The magnetic order is undecided, since the lowest states are too close to rank with confidence."]}, "run_times": {"this_property": ["r²SCAN relaxation in a fixed cell, 8 runs (16 atoms, 330 k-points, spin-polarised): from 92 s (3 steps) to 5.9 min (4 steps) on 16 vCPUs, summing to 27 min."]}}